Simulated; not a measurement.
{"formula": "Y3SI7", "space_group": "P3m1", "property": "electric field gradients and quadrupole couplings", "method": {"name": "r²SCAN+rVV10", "program": "dft", "known_error": "In our tests on 74 crystals, 83 quadrupole couplings of various elements lay typically 10% from the measured ones, and within 25% four times in five, though small ones can be far off."}, "notes": ["The gradients are for atoms at rest. Vzz is the tensor's principal value of largest size. A coupling is the size of eQVzz/h, for the isotope's tabulated quadrupole moment Q (Stone, IAEA, INDC(NDS)-0833, 2021). A site's number counts its element's sites in the structure's order.", "Spin–orbit coupling is left out, which can move the gradients at and beside I. In our tests it moved some heavy elements' by next to nothing, and Bi's in Bi₂Se₃ by over half.", "The remaining notes are on the crystal's structure and ground state.", "The gap of a halide in r²SCAN+rVV10 is typically 25 to 35% too narrow, by our tests.", "With spin–orbit coupling a gap in r²SCAN+rVV10 is usually too narrow, so it needn't be nearer the real one than the gap without."], "values": {"sites": {"Y": {"Vzz_1e21_V_per_m2": -2.17, "asymmetry": 0.22}, "S": {"Vzz_1e21_V_per_m2": -0.023, "asymmetry": 0.0, "isotope": "33S", "quadrupole_coupling_size_MHz": 0.039, "highest_NQR_line_MHz": 0.02}, "I1": {"Vzz_1e21_V_per_m2": -3.94, "asymmetry": 0.0, "Vzz_axis": "along c", "isotope": "127I", "quadrupole_coupling_size_MHz": 65.6, "highest_NQR_line_MHz": 19.7}, "I2": {"Vzz_1e21_V_per_m2": -19.2, "asymmetry": 0.23, "Vzz_axis": "at 89° to its shortest bond (to Y)", "isotope": "127I", "quadrupole_coupling_size_MHz": 320, "highest_NQR_line_MHz": 95.0}, "I3": {"Vzz_1e21_V_per_m2": -19.1, "asymmetry": 0.07, "Vzz_axis": "at 88° to its shortest bond (to Y)", "isotope": "127I", "quadrupole_coupling_size_MHz": 318, "highest_NQR_line_MHz": 95.2}}}, "structure": {"cell": {"a": 8.514, "c": 6.876}, "sites": [["Y", "3d", 0.157, 0.843, 0], ["S", "1a", 0, 0, 0.1836], ["I", "1b", "1/3", "2/3", 0.7376], ["I", "3d", 0.5006, 0.4994, 0.2423], ["I", "3d", 0.8326, 0.1674, 0.7303]], "relaxed_in": "r²SCAN+rVV10", "starting_structure": "a calculated one from the Alexandria database"}, "ground_state": {"method": "r²SCAN+rVV10", "program": "dft", "energy_above_hull_meV_per_atom": 28, "magnetic_order": "none"}, "notes_on_the_results": {"notes": ["By Löwdin's projections, I1's p orbital along the axis of Vzz holds 1.78 electrons, and the two across it 1.76 each on average; I2's p orbital along the axis of Vzz holds 1.86 electrons, and the two across it 1.74 each on average; I3's p orbital along the axis of Vzz holds 1.86 electrons, and the two across it 1.73 each on average. These counts move charge from anions to cations, so they compare only between sites with like neighbours, and to about 0.03 electron. In our tests an imbalance of under 0.2 electron followed the gradient poorly."]}, "run_times": {"this_property": ["r²SCAN+rVV10 single point with electric field gradients (11 atoms, 150 k-points): 74 s on 4 vCPUs (Intel Xeon).", "r²SCAN+rVV10 single point (11 atoms, 150 k-points): 66 s on 4 vCPUs (Intel Xeon).", "Together these used 9.3 vCPU-minutes."]}}